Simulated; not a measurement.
{"formula": "BiCoO(AsO4)", "space_group": "P-1", "property": "lattice thermal conductivity", "of": {"temperature_K": 300}, "method": {"name": "the phonons' Boltzmann equation with three-phonon, four-phonon and isotope scattering but none by spins, and wave-like tunnelling between branches, on forces from r²SCAN+U", "program": "The DFT code, phono3py 4.13 and FourPhonon 1.3, with our own scripts for the force constants", "known_error": "In our test of r²SCAN near 300 K on 44 crystals that are bonded in three dimensions, it lay typically 13% above single crystals' measured values and 50% above polycrystals', and one in ten was off by a factor of 2. None of those was a metal or a magnet, or held hydrogen."}, "notes": ["Those differ slightly, which adds to the error of any difference between the runs, and can by itself fail a check.", "The crystal is taken as perfectly ordered, and any mixing of its elements on one kind of site, as in a solid solution, would usually lower the conductivity, and greatly if their masses differ widely.", "The conductivity is a mean over directions, for the perfect lattice as it is at 0 K, whether or not that survives to this temperature.", "The force constants were fitted to the forces in 70 randomly displaced supercells, with Born charges found by perturbation theory with PBEsol+U, on the crystal as relaxed in that, with a U of 3.32 eV on Co.", "The forces are those of the antiferromagnetic state that was calculated, at 0 K. Heat that the spins carry is left out, and so is their scattering of phonons. That scattering would lower the lattice's part, above all where the spins are disordered. In our test at 300 K, MnF₂, MnO and MnTe, and NiO and Fe₂O₃ with a U, came out at 0.7 to 1.4 times their measured conductivities, but Cr₂O₃ at 3.4 times.", "The strongest bonds set the cubic forces' share, which says little of a loosely held atom.", "The carriers' medians are weighted by the heat that each mode carries, and that of the free path needn't be the product of the other two. These medians follow whichever modes still carry the heat, so more scattering can raise them.", "Branches are counted from the lowest at each wavevector.", "The phonons' mesh has 441 wavevectors, and a listed mode's share of the heat is that of all its equivalent wavevectors together. The modes nearest Γ also stand for the longer waves that the mesh misses, so their shares, and those of the lowest frequencies, depend on the mesh.", "Tunnelling between branches is in the conductivity, and is left out of the shares of the heat and of the medians.", "The grains' walls are taken to scatter every phonon. The values by axis within one grain have the bulk crystal's tunnelling.", "The heat capacity and the diffusivity too are the vibrations' alone.", "Wavevectors q are in the reciprocal axes of the conventional cell.", "The vibrations are calculated without spin–orbit coupling, which can shift them with such heavy atoms.", "The remaining notes are on the crystal's structure and ground state.", "In our tests on oxides, the gap in r²SCAN with a U missed measured ones by 0.5 eV on average, and was about as often too wide as too narrow.", "With spin–orbit coupling a gap in r²SCAN+U is usually too narrow, so it needn't be nearer the real one than the gap without.", "r²SCAN+U can choose the wrong magnetic order, or give one to a crystal that really has none."], "caution": "The crystal's structure or ground state is in some doubt; see the notes after the results.", "values": {"conductivity_W_per_m_K": 3.4, "conductivity_by_axis_W_per_m_K": {"a": 3.6, "b": 2.8, "c": 3.8}, "principal_conductivities_W_per_m_K": [2.4, 3.5, 4.2], "isotopically_pure_conductivity_W_per_m_K": 3.4, "conductivity_in_100_nm_grains_W_per_m_K": 2.3, "conductivity_by_axis_within_one_100_nm_grain_W_per_m_K": {"a": 2.3, "b": 2.1, "c": 2.5}, "frequency_below_which_heat_is_carried_in_100_nm_grains_cm-1": {"50%": 49, "90%": 188}, "percent_of_heat_by_the_lowest_three_branches_in_100_nm_grains": 72, "lattice_thermal_diffusivity_mm2_per_s": 1.4, "isochoric_heat_capacity_MJ_per_m3_K": 2.38, "heat_carriers": {"median_free_path_nm": 41, "median_speed_km_per_s": 2.2, "median_lifetime_ps": 15, "percent_of_heat_capacity_that_carries_half_the_heat": 0.6}, "frequency_below_which_heat_is_carried_cm-1": {"50%": 38, "90%": 134}, "percent_of_heat_by_frequency_cm-1": {"0 to 25": 21, "25 to 50": 45, "50 to 75": 16, "75 to 100": 5, "100 to 125": 2, "125 to 150": 2, "150 to 175": 1, "175 to 200": 1, "200 to 225": 1, "225 to 250": 1, "over 250": 5}, "percent_of_heat_by_branch": {"1": 31, "2": 29, "3": 21, "4": 3, "5": 2, "6": 1, "7 to 48": 13}, "modes_that_carry_the_most_heat": [{"branch": 2, "at": "q = (1/9, 0, 0)", "equivalent_wavevectors": 2, "frequency_cm-1": 20, "speed_km_per_s": 2.6, "lifetime_ps": 110, "percent_of_heat": 3.7}, {"branch": 3, "at": "q = (0, 0, 1/7)", "equivalent_wavevectors": 2, "frequency_cm-1": 35, "speed_km_per_s": 4.1, "lifetime_ps": 33, "percent_of_heat": 2.8}, {"branch": 3, "at": "q = (1/9, 0, −1/7)", "equivalent_wavevectors": 2, "frequency_cm-1": 41, "speed_km_per_s": 4.4, "lifetime_ps": 26, "percent_of_heat": 2.6}, {"branch": 1, "at": "q = (1/9, 0, 0)", "equivalent_wavevectors": 2, "frequency_cm-1": 14, "speed_km_per_s": 2.0, "lifetime_ps": 130, "percent_of_heat": 2.6}, {"branch": 2, "at": "q = (1/9, 0, −1/7)", "equivalent_wavevectors": 2, "frequency_cm-1": 22, "speed_km_per_s": 2.6, "lifetime_ps": 62, "percent_of_heat": 2.1}, {"branch": 3, "at": "q = (1/9, 0, 0)", "equivalent_wavevectors": 2, "frequency_cm-1": 33, "speed_km_per_s": 4.2, "lifetime_ps": 24, "percent_of_heat": 2.1}, {"branch": 2, "at": "q = (0, 0, 1/7)", "equivalent_wavevectors": 2, "frequency_cm-1": 24, "speed_km_per_s": 3.0, "lifetime_ps": 43, "percent_of_heat": 1.9}, {"branch": 1, "at": "q = (1/9, 0, −1/7)", "equivalent_wavevectors": 2, "frequency_cm-1": 19, "speed_km_per_s": 2.3, "lifetime_ps": 68, "percent_of_heat": 1.9}], "heat_capacity_weighted_anharmonic_linewidth_percent_of_frequency": 2.7, "cubic_forces_at_classical_thermal_displacements_percent_of_harmonic": 16, "four_phonon_percent_of_heat_carrying_phonons_scattering": 7, "tunnelling_percent_of_conductivity": 8}, "structure": {"cell": {"a": 5.266, "b": 6.844, "c": 6.865, "alpha": 110.08, "beta": 108.23, "gamma": 96.34}, "sites": [["Bi", "2i", 0.0892, 0.2609, 0.0271], ["Co", "2i", 0.3343, 0.8721, 0.7292], ["As", "2i", 0.3456, 0.3164, 0.6113], ["O", "2i", 0.0855, 0.2782, 0.3713], ["O", "2i", 0.2282, 0.1579, 0.7243], ["O", "2i", 0.2689, 1.0047, 0.0455], ["O", "2i", 0.3673, 0.7445, 0.4237], ["O", "2i", 0.4271, 0.5794, 0.7903]], "relaxed_in": "r²SCAN+U (U = 2.3 eV on Co)", "starting_structure": "a calculated one from the Materials Project"}, "ground_state": {"method": "r²SCAN+U", "program": "dft", "energy_above_hull_meV_per_atom": 0, "magnetic_order": "antiferromagnetic"}, "notes_on_the_results": {"notes": ["The direction of the lowest principal value lies 36° from b.", "The conductivity would be 8% higher without four-phonon scattering, and unchanged in the relaxation-time approximation.", "Our own correction for the longest sound waves, which phono3py's mesh samples poorly, gives 16% of the conductivity.", "Tunnelling isn't calculated again for the mean values without four-phonon scattering, with one isotope of each element and in grains, but is held at 0.26 W/(m K).", "By the fitted force constants, the lowest optical mode at Γ is 64 cm⁻¹, moving the atoms mostly along c, with 84% of its kinetic energy on Bi; and the lowest mode of the waves that double the cell, at q = (0, 1/2, 1/2), is 37 cm⁻¹, with 63% of its kinetic energy on Bi, 13% on O, 13% on Co and 11% on As. Under 40 cm⁻¹ the fit can be off by tens of cm⁻¹, and can hide a weak instability.", "A separate calculation of its harmonic spectrum, by frozen waves, found no imaginary mode at its own wavevectors.", "The remaining notes are on the crystal's structure and ground state.", "The ground state's band edges weren't searched for again with spin–orbit coupling, so its gap with that may be too wide."]}, "run_times": {"this_property": ["Drawing of randomly displaced supercells: 3 s on 4 vCPUs (AMD EPYC).", "r²SCAN+U single point, 70 runs (spin-polarised): from 60 s (96 atoms, 2 k-points) to 23 min (160 atoms, 4 k-points) on 16 vCPUs, summing to 5.8 h.", "r²SCAN+U single point, with its SCF unconverged, 4 runs (spin-polarised): from 18 min to 26 min (both of those: 160 atoms, 2 k-points) on 16 vCPUs (AMD EPYC), summing to 87 min.", "r²SCAN+U single point, 4 runs (spin-polarised): from 40 min (160 atoms, 2 k-points) to 99 min (128 atoms, 4 k-points) on 32 vCPUs, summing to 4.0 h.", "PBEsol+U single point, 3 runs (32 atoms, spin-polarised): from 10 s (24 k-points) to 31 s (96 k-points) on 16 vCPUs (AMD EPYC), summing to 54 s.", "PBEsol+U search for the lowest filling of the orbitals (32 atoms, 6 k-points, spin-polarised, light settings): 1.8 min on 4 vCPUs (AMD EPYC).", "PBEsol+U relaxation (32 atoms, 24 k-points, spin-polarised, 6 steps): 19 s on 16 vCPUs (AMD EPYC).", "PBEsol+U single point with band energies, 2 runs (32 atoms, 96 k-points, spin-polarised): 38 s (bands at 44 k-points) and 48 s (bands at 107 k-points) on 16 vCPUs (AMD EPYC).", "PBEsol+U DFPT permittivity and Born charges with their ground state (32 atoms, 40 k-points, 256-point k-mesh for the field's response in a reduced basis, spin-polarised): 26 min on 32 vCPUs (Intel Xeon).", "phono3py and FourPhonon, phonon Boltzmann transport with three-phonon scattering and randomly sampled four-phonon processes, after a fit of force constants to given forces (16 atoms, 441 three-phonon q-points): 10 min on 16 vCPUs (Intel Xeon).", "Together these used 261 vCPU-hours."]}}